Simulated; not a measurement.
{"formula": "Tl2GeTe3O12", "space_group": "R-3m", "property": "spin–orbit splittings at the band edges", "method": {"name": "r²SCAN with spin–orbit coupling", "program": "dft", "known_error": "In our tests on 11 semiconductors with no atom heavier than tellurium, r²SCAN's split-off energies were typically 5% under the measured ones (in Carrier and Wei, arXiv:cond-mat/0403409), while its gaps are usually too narrow, and its spin splittings have had only one test against measurement (Sakano et al., arXiv:1205.3005)."}, "notes": ["The bands, and so the gap, were made self-consistent with spin–orbit coupling, with no atom moved.", "The crystal has an inversion, which with time reversal keeps every level twofold, so no band's spins are split.", "Coordinates of k are in the reciprocal axes of the conventional cell.", "The remaining notes are on the crystal's structure and ground state.", "The gap in r²SCAN is typically 20 to 30% too narrow, by our tests."], "structure": {"cell": {"a": 7.155, "c": 16.916}, "sites": [["Tl", "6c", 0, 0, 0.3659], ["Ge", "3a", 0, 0, 0], ["Te", "9d", 0.5, 0, 0.5], ["O", "18h", 0.1285, 0.8715, 0.9406], ["O", "18h", 0.131, 0.869, 0.1947]], "relaxed_in": "r²SCAN", "starting_structure": "a guess, made by putting other elements into another crystal's structure, and relaxing or resizing it with learned potentials"}, "values": {"r²SCAN_gap_without_the_coupling_eV": 1.81, "r²SCAN_gap_with_the_coupling_eV": 1.82, "valence_top_at": "near k = (0.28, 0, 1.36)", "conduction_bottom_at": "Γ", "valence_spin_splitting_meV": 0, "valence_spin_splitting_coefficient_α_eV_Å": 0, "conduction_spin_splitting_meV": 0, "conduction_spin_splitting_coefficient_α_eV_Å": 0}, "ground_state": {"method": "r²SCAN", "program": "dft", "energy_above_hull_meV_per_atom": 0, "magnetic_order": "none"}, "notes_on_the_results": {"notes": ["Without the coupling, neither edge is a threefold level that lies clear of the other bands, so no split-off energy is given."]}, "run_times": {"this_property": ["r²SCAN+SOC single point with band energies (18 atoms, 50 k-points, with a search for the band edges over many further k-points): 17 s on 16 vCPUs (Intel Xeon)."]}}